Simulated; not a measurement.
{"formula": "Ga2SbAs", "space_group": "I-42d", "property": "point defect", "of": {"defect": "As on Ga's site"}, "method": {"name": "r²SCAN+rVV10 supercell at one k-point, searched from several starting structures in PBEsol, corrected for its size, and set against HSE06's band edges", "program": "VASP 6.6.1, with our DFT code for the band edges and the permittivity, and pydefect 0.10.1 for the correction", "known_error": "This sort of defect wasn't checked systematically, but donors' levels deeper than 0.1 eV were 0.4 eV from measured ones on average, and anion vacancies' 0.6 eV; formation energies were 0.5 eV off for Schottky and Frenkel pairs, nearly all in halides, and a like calculation of neutral oxygen vacancies was 0.8 eV off."}, "notes": ["Charges from +2 to −4 were calculated, in a supercell of 48 atoms whose images lie 11.0 Å apart. There, at one mean-value k-point, away from Γ, VASP relaxed 23 defect structures with PBEsol, and then, with r²SCAN+rVV10, the best at each charge that the defect held. A relaxation stops, often at its first step in the second functional, once it is predicted to gain under 4 meV more in the first or 8 meV in the second, and that gain is counted. One that runs out of steps may have up to 50 meV left. The size correction (after Kumagai and Oba) uses a static permittivity of 15.0 to 15.2 by axis.", "The remaining notes are on the crystal's structure and ground state.", "Without spin–orbit coupling, a narrow gap in r²SCAN+rVV10 of a compound of Sb, Te, Hg or Tl can be too wide as well as too narrow.", "With spin–orbit coupling a gap in r²SCAN+rVV10 is usually too narrow, so it needn't be nearer the real one than the gap without."], "caution": "Some of these results are doubtful; see the notes after them.", "values": {"host_band_gap_eV": 1.07, "stable_charges": [2, 1, 0], "transition_levels": [{"charges": "+2/+1", "above_valence_band_eV": 0.11, "below_conduction_band_eV": 0.96}, {"charges": "+1/0", "above_valence_band_eV": 0.48, "below_conduction_band_eV": 0.59}], "formation_energy_with_fermi_level_at_valence_band_top_eV": {"+2": 1.47, "+1": 1.58, "0": 2.05, "-1": 3.43, "-2": 4.71}, "formation_energy_with_fermi_level_in_mid_gap_eV": 2.05, "growth_for_these_energies": {"favours_the_defect": "most", "chemical_potentials_from_elements_at_0_K_eV": {"As": -0.47, "Ga": -0.41}, "in_equilibrium_with": ["the phases into which the crystal would decompose, in its place", "elemental Sb", "solid GaAs from the Materials Project"]}, "opposite_growth": {"chemical_potentials_from_elements_at_0_K_eV": {"As": -0.88, "Ga": 0.0}, "in_equilibrium_with": ["the phases into which the crystal would decompose, in its place", "elemental Ga", "solid GaSb from the Materials Project"], "adds_to_formation_energy_eV": 0.83}, "unpaired_electrons": {"+2": 0, "+1": 1, "0": 0}, "capture_of_a_carrier": {"charge_before": 1, "captures": "electron", "zero_phonon_line_eV": 0.59, "relaxation_energy_eV": 0.14, "mean_phonon_energy_meV": 20, "huang_rhys_factor": 6.7, "classical_barrier_to_nonradiative_capture_eV": 0.38, "emission_peak_if_radiative_eV": 0.45, "emission_width_at_300_K_eV": 0.2}}, "structure": {"cell": {"a": 5.88, "c": 11.717}, "sites": [["Ga", "8d", 0.2749, 0.25, 0.125], ["Sb", "4a", 0, 0, 0], ["As", "4b", 0, 0, 0.5]], "relaxed_in": "r²SCAN+rVV10", "starting_structure": "a calculated one from the Alexandria database"}, "ground_state": {"method": "r²SCAN+rVV10", "program": "our DFT code", "energy_above_hull_meV_per_atom": 17, "magnetic_order": "none"}, "notes_on_the_results": {"notes": ["Aligned by the mean electrostatic potential, HSE06's valence-band top lies 0.14 eV below r²SCAN+rVV10's, and its conduction-band bottom 0.25 eV above r²SCAN+rVV10's, whose gap is 0.68 eV with the supercell's settings. These values leave out spin–orbit coupling, which narrows the ground state's gap by 0.15 eV. Unless it is said below, a deep level stays put while those edges move, so its depth changes by that edge's shift.", "No negative state was found to be stable in the gap (though the crossing (0/−1) lies only 0.31 eV inside the conduction band).", "At a charge of +2, it has 2 As at 2.50 Å and 2 Sb at 2.68 Å, where Ga had 2 As at 2.46 Å and 2 Sb at 2.63 Å. At a charge of +1, with one unpaired electron and 66% of the atoms' spin on three As and one Sb, it has 2 As at 2.56 Å and 2 Sb at 2.71 Å, where Ga had 2 As at 2.46 Å and 2 Sb at 2.63 Å. At a charge of 0, it has 2 As at 2.62 Å and 2 Sb at 2.72 Å, where Ga had 2 As at 2.46 Å and 2 Sb at 2.63 Å.", "At a charge of −2 it or the atoms near it can rearrange, but the best such structure that was found misses being stable by 0.52 eV where it comes nearest: it has 1 Ga at 2.56 Å, 2 Sb at 2.71 to 2.74 Å and 1 As at 2.78 Å, where Ga had 2 As at 2.46 Å and 2 Sb at 2.63 Å (of which 1 As is now 3.34 Å away), and lies 1.2 Å off the site, and one As atom has moved 1.2 Å away from the defect's site.", "These energies put the crystal 17 meV per atom above its competing phases of other formulas, which is within the functional's error, so it is taken as level with them, which narrows the chemical potentials' range or fixes them.", "At a charge of +1 the defect can capture an electron from the conduction-band bottom, which frees 0.59 eV. The atoms then move, by 2.6 amu^½ Å in mass-weighted distance, and give 0.14 eV to phonons, so the emission peaks at 0.45 eV. By the forces that set off that motion, the phonons' mean energy is 20 meV, and so the Huang–Rhys factor is 6.7. That makes the band 0.12 eV wide at half its height in the cold, and 0.20 eV at 300 K. The two states' parabolas cross 0.38 eV up, which is the classical barrier to capture without light. Any error in HSE06's gap passes into these energies. Stiff modes rule the phonons' mean energy, so the Huang–Rhys factor is a lower bound. In our tests in GaN, this method's emission peaks were 0.15 to 0.9 eV too low.", "That near the valence-band top, and at so high a charge, (+2/+1) may not lie in the gap at all, given the error of the correction for the cell's size.", "With the Fermi level at the valence-band top, the formation energy is 6.36 eV at a charge of −3 and 8.02 eV at −4. By these runs those charges are never stable, and in a larger cell the defect may not keep them.", "The level (+2/+1) lies inside r²SCAN's own valence band, and would leave the gap if it moved with that edge to HSE06's. Only the nearest neighbours are listed, so longer bonds may be left out."]}, "run_times": {"this_property": ["Our DFT code, r²SCAN single point, 2 runs (8 atoms): 12 s (200 k-points) and 13 s (75 k-points) on 4 vCPUs.", "Our DFT code, r²SCAN single point with band energies, 3 runs (8 atoms): from 8 s (5×5×5 k-mesh, bands at 4 k-points) to 15 s (147 k-points, bands at 3 k-points) on 4 vCPUs (Intel Xeon), summing to 37 s.", "Our DFT code, HSE06 single point with band energies (8 atoms, 75 k-points, bands at 2 k-points): 61 s on 16 vCPUs (AMD EPYC).", "Our DFT code, r²SCAN DFPT Γ-point phonons, permittivity and Born charges with their ground state (8 atoms, 200 k-points, further k-points of its own for the field's response): 78 s on 16 vCPUs (AMD EPYC).", "pydefect, finite-size charge corrections, 26 runs: 2 to 3 s each on 4 vCPUs, summing to 61 s.", "Its runs, timed or not, include those on the perfect crystal, and any on an element, but not those behind its hull of competing phases."]}}